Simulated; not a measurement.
{"formula": "MnO2", "space_group": "P6_3mc", "property": "relaxed structure and formation energy", "method": {"name": "r²SCAN+U+rVV10 (U = 1.7 eV on Mn)", "program": "dft", "known_error": "On oxides and halides with a U in our tests, it missed measured formation enthalpies by 0.03 eV per atom and volumes by 2% on average. Its competing phases and elements may have used any of our builds. Put on one zero, their energies agreed within 0.13 meV per atom in nine of ten, but about one magnetic run in fifty ended in another state."}, "notes": ["The hull is built from a list of measured and predicted phases of these elements, in the same method. Most of those were relaxed by a learned potential and then loosely by DFT, which in a few left the potential's cell as it was.", "The energies of the metals with a U, and of O₂, F₂ and Cl₂, each have a shift that is fitted to measured formation enthalpies.", "A label such as O1 counts that element's sites, in the structure's order.", "The formation energy is relative to Mn's fitted energy and O₂'s fitted energy.", "In our tests on oxides, the gap in r²SCAN with a U missed measured ones by 0.5 eV on average, and was about as often too wide as too narrow.", "r²SCAN+U+rVV10 can choose the wrong magnetic order, or give one to a crystal that really has none."], "structure": {"cell": {"a": 2.864, "c": 8.817}, "sites": [["Mn", "2b", "1/3", "2/3", 0], ["O", "2a", 0, 0, 0.1072], ["O", "2b", "1/3", "2/3", 0.3927]], "relaxed_in": "r²SCAN+U+rVV10 (U = 1.7 eV on Mn)", "before_relaxation": {"source": "a calculated one from the Open Quantum Materials Database", "space_group": "Cmc2_1", "cell": {"a": 2.898, "b": 5.003, "c": 8.94}, "sites": [["Mn", "4a", 0, 0.2184, 0], ["O", "4a", 0, 0.1153, 0.3924], ["O", "4a", 0, 0.4481, 0.6075]]}}, "values": {"formation_energy_eV_per_atom": -1.777, "energy_above_hull_meV_per_atom": 72, "band_gap_eV": 2.12, "gap_is_direct": false, "least_direct_gap_eV": 2.3, "density_g_per_cm3": 4.61, "volume_Å3_per_atom": 10.44, "magnetic_order": "ferromagnetic", "kind_of_order_is_decided_in_this_method": true, "net_moment_μB_per_formula_unit": 3.0, "dimensions_of_bonding": 2, "is_polar": true, "nearest_neighbours_Å": {"Mn–O": 1.9}, "neighbours": {"Mn": "6 O (3 at 1.90 and 3 at 1.91 Å) [MnO₆ octahedron, angles 83 to 97°]", "O1": "3 Mn at 1.90 Å", "O2": "3 Mn at 1.91 Å"}, "shortest_distances_of_other_pairs_Å": {"Mn–Mn": 2.86}, "lowest_mixture_of_other_formulas": [{"formula": "Mn7O13", "space_group": "P-1", "share_of_atoms": 0.952, "formation_energy_eV_per_atom": -1.862, "structure_is_by_analogy": true}, {"formula": "O2", "share_of_atoms": 0.048}], "energy_above_that_mixture_meV_per_atom": -3}, "measured": ["Measured on MnO2 (β): band gap 0.26 eV (thermal gap from intrinsic conduction, intrinsic conductivity vs temperature).", "Measured on MnO2 (P42/mnm): band gap 0.26 eV (powder).", "Measured on MnO2 (phase not stated): band gap 0.25 eV.", "Measured on MnO2 (β, P42/mnm): band gap 0.26 eV.", "Measured on MnO2 (pyrolusite, P42/mnm): band gap 0.25 eV.", "Measured on MnO2 (pyrolusite, P42/mnm): density 5 g/cm³ (specific gravity).", "Measured on MnO2 (phase not stated): density 5.118 g/cm³ (298 K).", "Measured on MnO2 (pyrolusite (beta, rutile type), P42/mnm): density 5 g/cm³ (approximate value).", "Measured on MnO2 (pyrolusite, P42/mnm): formation enthalpy -520.03 kJ/mol (298 K).", "Measured on MnO2 (phase not stated): formation enthalpy -125 kcal/mol (from heat of decomposition to elements).", "Measured on MnO2 (phase not stated): formation enthalpy -1.796 eV/atom (298 K).", "Measured on MnO2 (P42/mnm): volume 9.21 Å³/atom (diffraction).", "Measured on MnO2 (P42/mnm): volume 9.26 Å³/atom (diffraction).", "Measured on MnO2 (P42/mnm): volume 9.25 Å³/atom (diffraction)."], "notes_on_the_results": {"notes": ["DFT reaches this structure both by itself and after a learned potential has taken the relaxation's first steps. No distortion of lower symmetry was looked for, except any that an order of spins or orbitals brings, so the crystal may be unstable against one.", "The crystal's relaxation began in space group Cmc2_1 with 6 atoms in the primitive cell, and ended within 0.03 Å of the higher symmetry of space group P6_3mc.", "Through its 6 O, Mn shares edges with 6 Mn.", "The strongest bonds, judged by their lengths, form layers, and the shortest contact between those is O–O at 3.01 Å.", "The crystal lies 72 meV per atom above another structure of this formula, a measured one (COD 1514234) in space group P4_2/mnm. That structure has a formation energy of −1.849 eV per atom and 9.2 Å³ per atom, and is listed with 6 atoms in its primitive cell. On its own mesh of k-points, that structure's gap is 0.7 eV in r²SCAN+U+rVV10 (a full calculation may find another magnetic order, and a gap that differs by about 1 eV).", "Occupations of the d shells' natural orbitals, out of 1 for each spin, with U = 1.7 eV on Mn: Mn, majority 0.99 × 3, 0.51 × 2 and minority 0.32 × 2, 0.11 × 2, 0.10.", "The band gap is indirect, from a point near k = (0.14, 0, 0) to a point near k = (0.3, 0, 0). Both edges of the gap belong to the majority spin. The least direct gap within one spin lies at a point near k = (0.26, 0, 0). Here k is in the reciprocal axes of the conventional cell."]}, "run_times": {"relaxation_and_ground_state": ["The learned potential PET-OMat, first guess at the structure, which DFT may not use (6 atoms): 15 s on 4 vCPUs (Intel Xeon).", "r²SCAN+U+rVV10 single point, 10 runs (spin-polarised): from 8 s (6 atoms, 96 k-points, light settings) to 14 s (12 atoms, 48 k-points, light settings) on 4 vCPUs (Intel Xeon), summing to 95 s.", "r²SCAN+U+rVV10 single point, 3 runs (24 atoms, spin-polarised, light settings): from 5 s to 13 s (both of those: 36 k-points) on 16 vCPUs, summing to 25 s.", "r²SCAN+U+rVV10 relaxation, 3 runs (6 atoms, spin-polarised): from 17 s (192 k-points, 2 steps) to 29 s (128 k-points, 10 steps) on 4 vCPUs (Intel Xeon), summing to 63 s.", "r²SCAN+U+rVV10 relaxation, 5 runs (spin-polarised): from 7 s (6 atoms, 648 k-points, 3 steps) to 32 s (12 atoms, 72 k-points, 7 steps) on 16 vCPUs, summing to 80 s.", "r²SCAN+U+rVV10 single point (6 atoms, 96 k-points, light settings): 9 s on 4 vCPUs (Intel Xeon).", "r²SCAN+U+rVV10 single point with band energies (6 atoms, 784 k-points, bands at 158 k-points, spin-polarised): 6 s on 16 vCPUs (AMD EPYC).", "r²SCAN+U+rVV10 single point with band energies (6 atoms, 784 k-points, bands at 38 k-points, spin-polarised): 35 s on 4 vCPUs (Intel Xeon).", "Together these used 44 vCPU-minutes."]}}